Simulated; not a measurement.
{"formula": "CsGa(SO4)2", "space_group": "P-3", "property": "refractive index and optical absorption", "method": {"name": "r²SCAN by independent particles, moved to HSE06's gap, without excitons, local fields, phonons or spin–orbit coupling", "program": "dft", "known_error": "In our tests on 54 crystals with direct gaps over 1.2 eV, it missed the refractive index measured below the gap by 3% on average, while Abbe numbers were about a quarter too high, and absorption near the edge was often only half the measured."}, "notes": ["The onsets share the error of HSE06's gap. In our tests on 19 crystals other than halides to which it gave over 6 eV, HSE06 missed the measured gap, mostly an edge of absorption, by 0.65 eV on average, and was usually too narrow.", "The remaining notes are on the crystal's structure and ground state.", "The gap in r²SCAN is typically 20 to 30% too narrow, by our tests."], "caution": "The crystal's structure or ground state is in some doubt; see the notes after the results.", "values": {"refractive_index_at_long_wavelengths": 1.59, "electronic_permittivity": 2.54, "refractive_index_at_589_nm": 1.6, "refractive_index_at_589_nm_by_polarisation": {"across c": 1.6, "along c": 1.61}, "birefringence_at_long_wavelengths": 0.009, "birefringence_at_589_nm": 0.01, "abbe_number": 78, "onset_of_direct_absorption_at_1_per_μm_eV": 7.67, "onset_above_band_gap_eV": 0.63, "onset_of_direct_absorption_at_10_per_μm_eV": 8.07, "direct_absorption_at_589_nm_per_μm": 0, "efficiency_of_an_ideal_solar_cell_0.5_μm_thick_by_direct_absorption_percent": 0.0}, "structure": {"cell": {"a": 4.812, "c": 8.91}, "sites": [["Cs", "1a", 0, 0, 0], ["Ga", "1b", 0, 0, 0.5], ["S", "2d", "1/3", "2/3", 0.3147], ["O", "2d", "1/3", "2/3", 0.1516], ["O", "6g", 0.0657, 0.356, 0.37]], "relaxed_in": "r²SCAN", "starting_structure": "a calculated one from the Open Quantum Materials Database"}, "ground_state": {"method": "r²SCAN", "program": "dft", "energy_above_hull_meV_per_atom": 0, "magnetic_order": "none"}, "notes_on_the_results": {"notes": ["Every transition is moved up by 1.25 eV, which makes the least direct gap 7.17 eV, as in HSE06. The band gap in HSE06 is 7.04 eV, and without phonons nothing is absorbed between the two.", "The transition across r²SCAN's least direct gap, at Γ, is forbidden or nearly so: its Kane energy 2|p|²/m is under 0.01 eV. The first transition at that point whose mean Kane energy is 1 eV or more lies 1.75 eV higher.", "Direct absorption that is under 1 per μm, but can still matter in a thick piece, begins at the least direct gap of 7.17 eV.", "Some polarisation reaches 1 per μm at 7.53 eV, and at 7.97 eV all of them do, a spread of 0.44 eV. By axis, it is first reached at 7.97 eV across c and 7.53 eV along c.", "Up to 14 eV, the mean ε₂, smoothed by 0.1 eV, has 5 peaks, of which the lowest in energy and the most prominent are 1.3 at 8.2 eV, 1.4 at 8.6 eV, 1.5 at 9.7 eV and 3.4 at 12.2 eV.", "The remaining notes are on the crystal's structure and ground state.", "Learned potentials relaxed some other structures of this formula and put them higher, and DFT didn't calculate them, so one may still be lower."]}, "run_times": {"this_property": ["HSE06 single point with band energies (12 atoms, 36 k-points, bands at 2 k-points): 17 s on 16 vCPUs (Intel Xeon).", "r²SCAN single point with independent-particle optics (12 atoms, 150 k-points, 75-point k-mesh for the optics, 82 bands, k·p interpolation between the k-points): 27 s on 4 vCPUs (Intel Xeon).", "r²SCAN single point with independent-particle optics (12 atoms, 150 k-points, 1 k-point for the optics, 26 empty bands): 16 s on 4 vCPUs (Intel Xeon).", "Together these used 7.4 vCPU-minutes."]}}